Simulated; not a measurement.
{"formula": "BaCaZn", "space_group": "I4mm", "property": "magnetic ground state among collinear orders", "method": {"name": "r²SCAN", "program": "dft", "known_error": "On metals with no moment on V to Ni or in an f shell in our tests, it told rightly whether a magnet has a net moment or is an antiferromagnet in 4 of 7, gave moments to 7 of 18 that have no magnetic order, and made weak magnets' moments several times too large. Its competing phases and elements may have used any of our builds. Put on one zero, their energies agreed within 0.13 meV per atom in nine of ten, but about one magnetic run in fifty ended in another state."}, "notes": ["The moments are spins alone, and a site's is that within a sphere whose radius is about 0.4 of its atom's shortest bond."], "caution": "Some of these results are doubtful; see the notes after them.", "structure": {"cell": {"a": 3.923, "c": 14.239}, "sites": [["Ba", "2a", 0, 0, 0], ["Ca", "2a", 0, 0, 0.2587], ["Zn", "2a", 0, 0, 0.6493]], "relaxed_in": "r²SCAN", "starting_structure": "a calculated one from the Open Quantum Materials Database"}, "values": {"magnetic_order": "ferromagnetic", "kind_of_order_is_decided_in_this_method": false, "net_moment_μB_per_formula_unit": 0.1, "magnetisation_T": 0.01, "site_moments_μB": {"Zn": 0.05}, "spin_polarisation_at_fermi_level_percent": -28, "list_of_orders": [{"order": "parallel spins", "energy_meV_per_magnetic_atom": -20}, {"order": "no moments", "energy_meV_per_magnetic_atom": 0}]}, "ground_state": {"method": "r²SCAN", "program": "dft", "energy_above_hull_meV_per_atom": 31}, "notes_on_the_results": {"notes": ["By their coarse meshes of k-points, the list's energies can be several meV off.", "The polarisation is averaged over about 0.1 eV, and is negative since it favours the minority spin.", "Another structure of this formula, one from Alexandria in space group Cmcm, lies 9 meV per atom below the crystal.", "The magnetic order is undecided, since no order with opposed spins was tried. The values are for parallel spins. DFT often gives a metal weak moments that the real one lacks, so this one's may not be real.", "This is the lowest state found from two collinear starts. The list's distances and energies, per Zn, are from rougher runs with fewer k-points, on the structure relaxed from parallel spins. With the two compared states relaxed and with the full k-points, the best other state lies 13.5 meV per Zn higher."]}}